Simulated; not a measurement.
{"formula": "ZnGa2S4", "space_group": "I-4", "property": "electric field gradients and quadrupole couplings", "method": {"name": "r²SCAN", "program": "dft", "known_error": "In our tests on 74 crystals, 83 quadrupole couplings of various elements lay typically 10% from the measured ones, and within 25% four times in five, though small ones can be far off."}, "notes": ["The gradients are for atoms at rest. Vzz is the tensor's principal value of largest size. A coupling is the size of eQVzz/h, for the isotope's tabulated quadrupole moment Q (Stone, IAEA, INDC(NDS)-0833, 2021). A site's number counts its element's sites in the structure's order.", "The remaining notes are on the crystal's structure and ground state.", "The gap in r²SCAN is typically 20 to 30% too narrow, by our tests."], "structure": {"cell": {"a": 5.312, "c": 10.394}, "sites": [["Zn", "2a", 0, 0, 0], ["Ga", "2b", 0, 0, 0.5], ["Ga", "2c", 0, 0.5, 0.25], ["S", "8g", 0.241, 0.2503, 0.6301]], "relaxed_in": "r²SCAN", "starting_structure": "a calculated one from the Materials Project"}, "values": {"sites": {"Zn": {"Vzz_1e21_V_per_m2": 0.91, "asymmetry": 0.0, "isotope": "67Zn", "quadrupole_coupling_size_MHz": 2.67, "highest_NQR_line_MHz": 0.802}, "Ga1": {"Vzz_1e21_V_per_m2": 0.0}, "Ga2": {"Vzz_1e21_V_per_m2": -0.42, "asymmetry": 0.0, "Vzz_axis": "along c", "isotope": "69Ga", "quadrupole_coupling_size_MHz": 1.74, "highest_NQR_line_MHz": 0.868}, "S": {"Vzz_1e21_V_per_m2": -9.99, "asymmetry": 0.5, "isotope": "33S", "quadrupole_coupling_size_MHz": 16.8, "highest_NQR_line_MHz": 8.73}}}, "ground_state": {"method": "r²SCAN", "program": "dft", "energy_above_hull_meV_per_atom": 0, "magnetic_order": "none"}, "notes_on_the_results": {"notes": ["By Löwdin's projections, Ga2's p orbital along the axis of Vzz holds 0.58 electrons, and the two across it 0.56 each on average. These counts move charge from anions to cations, so they compare only between sites with like neighbours, and to about 0.03 electron. So small an imbalance says little about the gradient.", "At Ga1, Vzz is under 0.005 in size, and is counted as zero."]}, "run_times": {"this_property": ["r²SCAN single point with electric field gradients (7 atoms, 245 k-points): 5 s on 4 vCPUs (AMD EPYC).", "r²SCAN single point (7 atoms, 245 k-points): 9 s on 4 vCPUs (AMD EPYC).", "Together these used 56 vCPU-seconds."]}}